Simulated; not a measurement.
{"material": "amorphous SiO₂/largely crystalline HfO₂ with an oxide layer of 75% Mo and 25% Ge", "family": "dipole layers between amorphous silica and largely crystalline hafnia", "design": {"dopant": "Ge", "codopant": "Mo", "share": 75}, "added_cations_1e14_per_cm2": {"Ge": 1.81, "Mo": 5.44}, "method": "Learned potentials made this structure. NEP89 quenched the two films, and PET-MAD relaxed them, and then, with every mass set to 25 u, melted the middle of the stack at 5000 K, held it at 3200 K for 4.5 ps, cooled it to 1400 K in 9 ps and then to 100 K, and relaxed it. r²SCAN at 500 eV (PAW, Γ point, dipole correction) then relaxed it for up to 12 steps, towards 0.12 eV/Å. Atoms tagged 0 stayed where the potentials put them, and those tagged 2 moved as one body. The undoped stacks' and crystalline oxides' values were calculated beforehand in the DFT code, with the same PAW files. A threshold shift is the vacuum step of a blank, which is the same stack with a layer of HfO₂, less this stack's.", "check_against_measurements": "This method missed its check: for six elements, differences between mean shifts were 0.32 V off, where 0.25 was allowed and predicting no change gives 0.44. That supports a large change's direction, and not its size. The other quantities are unchecked. No measured shift was compared for Ge. No measured shift was compared for Mo.", "limits": "There is no silicon channel, gate metal or fixed charge, and the layer was put at the interface by hand. The potentials have no explicit long-range electrostatics. PET-MAD's energies favour large dipoles more than r²SCAN's do, so it probably exaggerates differences between layers. The slab's free faces can set its gap. The melt's height is fixed by an assumed volume for each oxide, which the added thickness mostly repeats.", "note": "This is one small glass. Its step scatters from glass to glass by 0.6 to 1.2 V, depending on the layer, so only the mean of many is a prediction. A state's shares are as the DFT code divides it among the atoms, and another division would give other shares.", "zero_of_the_shifts": "The blank only adds HfO₂ to HfO₂, which should shift nothing, yet its vacuum step lies 0.26 ± 0.05 V from that of the stack with no layer, for an unknown cause. So the zero of these shifts is unsure by about that much, and those from the blank were mostly more negative than the measured ones. This layer's mean shift is negative from the blank and positive from the stack with no layer, so the calculation doesn't show which way it moves a threshold.", "threshold_shift_of_all_cells_V": {"mean": -0.179, "standard_error": 0.084, "cells": 123, "mean_from_the_stack_with_no_layer": 0.086}, "r2SCAN": {"vacuum_step_hafnia_less_silica_eV": -1.151, "slab_gap_eV": 2.675, "highest_filled_state_shares": {"O": 0.95, "Si": 0.0, "Hf": 0.05, "Mo": 0.0, "Ge": 0.0}, "lowest_empty_state_shares": {"O": 0.4, "Si": 0.0, "Hf": 0.01, "Mo": 0.58, "Ge": 0.01}, "threshold_shift_V": -0.31, "largest_force_left_eV_per_angstrom": 0.4, "dopants": {"Ge": {"effective_coordination_number": 4.47, "oxygen_bond_angstrom": 1.796, "share_of_its_oxygens_on_Si": 0.33, "share_of_its_oxygens_on_Hf": 0.56}, "Mo": {"effective_coordination_number": 3.86, "oxygen_bond_angstrom": 1.768, "share_of_its_oxygens_on_Si": 0.22, "share_of_its_oxygens_on_Hf": 0.35}}, "Si_O_Si_bridges": 44, "oxygens_on_one_Si": 8, "O_O_bonds": 0}, "structure_from_the_learned_potentials": {"cell_angstrom": [10.5, 10.5, 30.0], "elements": "O Si O O O O O O O O O O O Si Si Si O O Si Si O O O O Si Si O Si Si O Si O Si O O O O Si O Si Si O O O Si O O O O O Si O O O O O O O Si O Si O Si O O Si Si Si Si O O O Hf O O Hf Hf O O O O O O O O O O O O Hf O O O Hf O Hf O O O O O O Hf O Hf O O Hf Hf Hf O O Hf O O O Hf Hf O O O O Hf O Hf Hf O Hf O Hf O Hf O O Hf Hf O O O Hf O O O Hf O O Mo Mo O O O O O O O Ge Mo O O Mo O O O O O O O O O O Mo Ge O Mo", "tags": "011001110001000011001101111100011001001110000010100101100001111000110011111211222221112122211112112122211122112122221122112121221122211222111212111111111111111111111111111111", "positions_angstrom": [[9.02, 7.674, 5.894], [6.365, 10.003, 11.302], [7.625, 1.523, 13.988], [6.569, 7.898, 8.504], [5.704, 0.952, 7.546], [3.408, 7.53, 10.36], [5.499, 8.673, 11.319], [2.629, 1.609, 9.668], [7.184, 9.766, 5.957], [5.627, 4.313, 5.328], [6.888, 3.154, 7.213], [1.833, 1.433, 12.179], [9.786, 10.264, 5.854], [10.114, 6.482, 6.232], [3.222, 9.884, 6.175], [6.782, 3.162, 5.585], [7.597, 9.729, 12.368], [1.639, 6.79, 19.54], [4.653, 4.762, 6.594], [9.652, 3.538, 5.869], [5.66, 6.214, 10.261], [0.846, 7.201, 10.462], [3.261, 10.345, 7.727], [5.786, 2.626, 9.615], [4.764, 7.262, 11.137], [2.049, 7.851, 9.582], [1.838, 9.474, 9.588], [9.04, 9.123, 11.814], [9.175, 4.836, 8.491], [6.327, 1.685, 5.094], [5.993, 0.391, 6.022], [1.561, 3.722, 10.883], [6.773, 2.884, 13.717], [0.166, 2.249, 5.728], [3.303, 5.57, 6.17], [9.812, 7.913, 12.534], [5.41, 5.811, 7.56], [2.508, 6.942, 6.587], [6.951, 10.202, 9.796], [5.451, 2.38, 11.18], [7.699, 8.911, 9.152], [2.224, 7.022, 8.179], [3.272, 8.268, 6.094], [9.987, 6.098, 7.824], [8.67, 9.215, 6.385], [1.891, 0.118, 5.553], [8.612, 8.404, 10.398], [4.352, 3.371, 7.431], [2.093, 0.619, 15.913], [10.084, 5.055, 5.422], [0.534, 0.724, 6.257], [9.726, 4.336, 9.894], [1.067, 7.062, 5.875], [5.5, 0.811, 11.619], [2.226, 3.228, 15.404], [8.748, 9.251, 8.007], [8.274, 3.358, 5.013], [9.363, 3.619, 7.452], [5.638, 2.512, 8.019], [3.959, 2.908, 11.486], [0.014, 4.06, 11.251], [4.366, 6.829, 12.66], [0.46, 6.909, 12.016], [4.597, 10.316, 5.454], [0.81, 0.624, 7.886], [6.348, 6.304, 8.76], [2.489, 2.419, 11.075], [3.17, 7.348, 13.628], [2.168, 0.381, 8.776], [7.698, 5.417, 8.755], [6.643, 2.592, 17.24], [1.754, 7.101, 12.947], [0.174, 2.345, 19.602], [0.057, 1.353, 14.335], [3.772, 8.862, 21.306], [2.009, 0.754, 24.554], [2.082, 10.331, 20.814], [5.366, 2.738, 14.515], [3.758, 7.153, 24.986], [3.758, 9.96, 24.927], [7.257, 9.962, 24.934], [7.26, 1.903, 24.985], [3.758, 4.71, 24.932], [5.455, 3.386, 19.504], [7.226, 0.92, 21.099], [3.84, 6.101, 20.696], [8.998, 4.757, 22.978], [9.362, 8.806, 19.486], [9.007, 7.478, 23.171], [9.007, 0.756, 24.557], [5.507, 10.005, 22.973], [3.956, 0.915, 20.8], [7.265, 3.6, 21.329], [5.579, 10.148, 20.778], [0.182, 3.628, 21.278], [2.009, 6.005, 24.559], [10.123, 3.83, 15.451], [3.234, 6.52, 15.034], [8.997, 10.006, 22.972], [4.042, 8.953, 17.007], [7.256, 4.712, 24.94], [5.507, 4.756, 22.977], [5.509, 0.755, 24.558], [0.402, 2.244, 17.435], [5.447, 4.814, 20.907], [5.473, 8.639, 19.329], [3.758, 1.901, 24.984], [0.259, 3.341, 23.459], [6.035, 9.662, 17.363], [1.936, 5.139, 20.885], [2.006, 4.752, 22.976], [3.824, 2.373, 17.574], [3.76, 8.59, 23.456], [2.009, 2.226, 23.167], [5.508, 7.478, 23.173], [2.006, 10.001, 22.971], [3.547, 7.788, 19.473], [8.941, 4.916, 20.827], [0.256, 9.96, 24.924], [0.259, 7.153, 24.984], [1.92, 1.305, 19.388], [6.984, 6.016, 20.448], [0.259, 8.59, 23.454], [7.772, 0.232, 16.639], [7.258, 3.346, 23.461], [9.05, 10.308, 20.856], [7.26, 7.154, 24.987], [3.759, 3.342, 23.458], [1.907, 3.842, 19.379], [7.282, 2.257, 19.537], [0.26, 1.901, 24.983], [9.007, 6.007, 24.562], [5.511, 2.228, 23.172], [8.918, 3.585, 19.338], [7.597, 7.688, 19.428], [5.509, 6.006, 24.562], [9.008, 2.23, 23.17], [0.257, 4.711, 24.93], [6.061, 0.564, 18.891], [3.497, 2.534, 19.578], [3.64, 3.65, 21.354], [2.008, 7.475, 23.169], [4.254, 6.475, 17.997], [7.258, 8.595, 23.458], [5.065, 0.638, 16.062], [9.857, 2.784, 12.016], [8.662, 4.999, 15.522], [4.544, 6.074, 16.279], [3.241, 8.921, 14.133], [9.183, 9.507, 14.562], [10.452, 5.38, 12.172], [2.263, 9.236, 19.212], [9.158, 6.54, 15.079], [9.008, 1.112, 19.285], [10.012, 10.432, 11.748], [0.087, 7.489, 20.118], [7.744, 10.327, 14.909], [7.528, 4.214, 14.246], [4.64, 4.35, 16.269], [5.16, 2.371, 16.386], [6.397, 9.216, 15.037], [1.404, 8.493, 16.259], [7.33, 8.841, 21.203], [0.142, 6.141, 21.382], [9.253, 6.412, 19.413], [6.033, 6.619, 15.722], [8.0, 5.084, 17.078], [0.245, 0.891, 21.125], [0.423, 8.828, 21.327], [7.271, 8.181, 17.597], [0.802, 2.399, 15.734], [0.132, 1.318, 12.593], [6.501, 3.136, 12.134], [2.699, 9.468, 15.861]]}, "structure_after_r2SCAN": {"cell_angstrom": [10.5, 10.5, 30.0], "elements": "O Si O O O O O O O O O O O Si Si Si O O Si Si O O O O Si Si O Si Si O Si O Si O O O O Si O Si Si O O O Si O O O O O Si O O O O O O O Si O Si O Si O O Si Si Si Si O O O Hf O O Hf Hf O O O O O O O O O O O O Hf O O O Hf O Hf O O O O O O Hf O Hf O O Hf Hf Hf O O Hf O O O Hf Hf O O O O Hf O Hf Hf O Hf O Hf O Hf O O Hf Hf O O O Hf O O O Hf O O Mo Mo O O O O O O O Ge Mo O O Mo O O O O O O O O O O Mo Ge O Mo", "tags": "011001110001000011001101111100011001001110000010100101100001111000110011111211222221112122211112112122211122112122221122112121221122211222111212111111111111111111111111111111", "positions_angstrom": [[9.02, 7.674, 5.894], [6.377, 9.951, 11.334], [7.752, 1.477, 13.968], [6.569, 7.898, 8.504], [5.704, 0.952, 7.546], [3.477, 7.619, 10.309], [5.538, 8.602, 11.443], [2.683, 1.602, 9.648], [7.184, 9.766, 5.957], [5.627, 4.313, 5.328], [6.888, 3.154, 7.213], [1.885, 1.378, 12.136], [9.786, 10.264, 5.854], [10.114, 6.482, 6.232], [3.222, 9.884, 6.175], [6.782, 3.162, 5.585], [7.649, 9.712, 12.355], [1.931, 6.49, 19.578], [4.653, 4.762, 6.594], [9.652, 3.538, 5.869], [5.667, 6.192, 10.243], [0.921, 7.159, 10.485], [3.261, 10.345, 7.727], [5.793, 2.597, 9.623], [4.777, 7.228, 11.125], [2.076, 7.859, 9.583], [1.822, 9.474, 9.58], [9.082, 9.088, 11.803], [9.175, 4.836, 8.491], [6.327, 1.685, 5.094], [5.993, 0.391, 6.022], [1.598, 3.687, 10.865], [7.033, 2.907, 13.693], [0.166, 2.249, 5.728], [3.303, 5.57, 6.17], [9.815, 7.838, 12.49], [5.41, 5.811, 7.56], [2.508, 6.942, 6.587], [6.92, 10.153, 9.813], [5.492, 2.34, 11.2], [7.706, 8.897, 9.154], [2.224, 7.022, 8.179], [3.272, 8.268, 6.094], [9.987, 6.098, 7.824], [8.67, 9.215, 6.385], [1.891, 0.118, 5.553], [8.632, 8.385, 10.382], [4.352, 3.371, 7.431], [2.217, 0.448, 15.652], [10.084, 5.055, 5.422], [0.534, 0.724, 6.257], [9.749, 4.332, 9.881], [1.067, 7.062, 5.875], [5.517, 0.769, 11.641], [2.562, 3.052, 15.498], [8.748, 9.251, 8.007], [8.274, 3.358, 5.013], [9.363, 3.619, 7.452], [5.638, 2.512, 8.019], [4.001, 2.88, 11.513], [0.044, 4.007, 11.221], [4.34, 6.607, 12.554], [0.483, 6.841, 12.019], [4.597, 10.316, 5.454], [0.81, 0.624, 7.886], [6.348, 6.304, 8.76], [2.54, 2.395, 11.064], [3.205, 7.022, 13.626], [2.168, 0.381, 8.776], [7.698, 5.417, 8.755], [7.105, 2.437, 17.37], [1.75, 7.028, 12.991], [0.49, 2.045, 19.601], [0.181, 1.423, 14.293], [4.075, 8.57, 21.323], [2.316, 0.458, 24.557], [2.386, 10.052, 20.835], [5.762, 3.04, 14.72], [4.065, 6.857, 24.989], [4.065, 9.664, 24.929], [7.564, 9.666, 24.937], [7.567, 1.607, 24.988], [4.066, 4.415, 24.934], [5.767, 3.05, 19.541], [7.535, 0.616, 21.116], [4.176, 5.755, 20.546], [9.306, 4.461, 22.981], [9.65, 8.508, 19.492], [9.315, 7.183, 23.173], [9.315, 0.461, 24.559], [5.814, 9.709, 22.976], [4.277, 0.612, 20.773], [7.589, 3.314, 21.333], [5.895, 9.845, 20.767], [0.515, 3.338, 21.266], [2.316, 5.709, 24.562], [10.495, 3.783, 15.566], [3.288, 5.94, 14.852], [9.305, 9.71, 22.975], [4.322, 9.289, 16.97], [7.564, 4.417, 24.943], [5.815, 4.461, 22.98], [5.817, 0.46, 24.561], [0.715, 1.974, 17.416], [5.762, 4.487, 20.912], [5.741, 8.347, 19.3], [4.066, 1.605, 24.987], [0.566, 3.046, 23.461], [6.39, 9.462, 17.306], [2.233, 4.819, 20.875], [2.313, 4.457, 22.979], [4.254, 1.911, 17.578], [4.068, 8.295, 23.458], [2.316, 1.93, 23.17], [5.816, 7.182, 23.176], [2.313, 9.706, 22.974], [3.817, 7.52, 19.502], [9.247, 4.629, 20.823], [0.564, 9.665, 24.927], [0.567, 6.857, 24.987], [2.228, 1.008, 19.39], [7.268, 5.702, 20.374], [0.566, 8.294, 23.457], [8.167, 0.03, 16.618], [7.566, 3.05, 23.464], [9.353, 10.012, 20.864], [7.567, 6.859, 24.99], [4.066, 3.046, 23.461], [2.237, 3.545, 19.349], [7.622, 1.968, 19.55], [0.568, 1.606, 24.986], [9.314, 5.711, 24.564], [5.818, 1.933, 23.175], [9.246, 3.307, 19.335], [7.88, 7.396, 19.396], [5.817, 5.71, 24.565], [9.316, 1.934, 23.173], [0.565, 4.415, 24.932], [6.447, 0.258, 18.885], [3.815, 2.222, 19.557], [3.936, 3.352, 21.349], [2.316, 7.18, 23.172], [4.16, 6.725, 17.6], [7.565, 8.3, 23.461], [5.764, 0.658, 15.856], [9.895, 2.702, 11.934], [9.042, 4.936, 15.392], [4.608, 5.777, 16.164], [3.453, 8.518, 14.269], [9.408, 9.585, 14.344], [10.486, 5.308, 12.17], [2.513, 8.936, 19.259], [9.604, 6.475, 15.016], [9.332, 0.818, 19.299], [10.079, 10.376, 11.702], [0.374, 7.193, 20.131], [7.951, 10.269, 14.881], [8.027, 4.159, 14.008], [4.922, 4.196, 16.831], [5.624, 2.285, 16.483], [6.736, 9.011, 15.068], [1.726, 8.328, 16.504], [7.621, 8.53, 21.184], [0.433, 5.841, 21.398], [9.55, 6.119, 19.412], [6.027, 6.367, 15.492], [8.218, 5.027, 16.861], [0.55, 0.6, 21.133], [0.713, 8.531, 21.338], [7.54, 7.928, 17.569], [1.094, 2.26, 15.732], [0.186, 1.264, 12.557], [6.559, 3.085, 12.147], [2.903, 9.335, 15.87]]}, "run_times": ["melt and quench of 2 cells with the learned potential PET-MAD, 64 runs (174 atoms): 3,781 to 7,024 s each on 4 vCPUs (AMD EPYC, Intel Xeon).", "r²SCAN relaxation, 128 runs (174 atoms): 132 to 1,080 s each on 16 vCPUs (AMD EPYC, Intel Xeon).", "HSE06 single point, 3 runs (174 atoms): 662 to 1,084 s each on 16 vCPUs (AMD EPYC, Intel Xeon)."]}